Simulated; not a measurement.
{"formula": "VN", "space_group": "Fm-3m", "property": "the elastic constants, and the bulk, shear and Young's moduli", "method": {"name": "small strains, starting from the crystal as relaxed in r²SCAN+rVV10", "program": "our DFT code", "run_in": "r²SCAN+rVV10", "as_run": ["Our DFT code strained the relaxed crystal, in r²SCAN+rVV10."], "in_general": "The cell is strained slightly along each independent direction, its atoms are relaxed, and the elastic constants are read from the stresses, in the ground state's own method and magnetic order. The moduli are Hill's means for a dense polycrystal at 0 K. They say how a perfect crystal gives at first, and nothing of when it yields or breaks. Our DFT code, VASP or ABINIT gives the forces and stresses, and our own scripts fit the constants to them. Outside our DFT code they also relax the atoms, and they correct VASP's stress for its cutoff."}, "notes": ["Our DFT code strained the relaxed crystal, in r²SCAN+rVV10."], "caution": "Some of these results are doubtful; see the notes after them.", "structure": {"cell": {"a": 4.138}, "sites": [["V", "4a", 0, 0, 0], ["N", "4b", 0.5, 0.5, 0.5]], "relaxed_in": "r²SCAN+rVV10", "starting_structure": "a measured one from the Crystallography Open Database"}, "values": {"bulk_modulus_in_GPa": null, "shear_modulus_in_GPa": null, "Young's_modulus_in_GPa": null}, "notes_on_the_results": {"notes": ["Stiffness: no reliable result. A strained cell lies 0.6 meV per atom lower than it would if its stress were linear in the strain, so the stresses give no reliable elastic constants. That can happen where a strain lets an open shell's orbitals or spins settle into another state, or where the crystal is near an instability.", "A linear fit to the stresses all the same gives, in GPa, C₁₁ = 481, C₁₂ = 185, C₄₄ = 145 (atoms relaxed under strains of about 2%, averaged over magnetic domains). Hill's mean of those gives a bulk modulus of 284 GPa and a shear modulus of 146 GPa. These numbers may be far off, and don't count as results."]}, "run_times": {"this_calculation": ["Our DFT code, r²SCAN+rVV10 relaxation in a fixed cell for the elastic constants, 5 runs (4 atoms, 11,250 k-points, spin-polarised, 1 step): 16 to 84 s each on 16 vCPUs, summing to 4.0 min."]}}